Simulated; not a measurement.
{"formula": "Ga2I3", "space_group": "P2_1/c", "property": "electric field gradients and quadrupole couplings", "method": {"name": "r²SCAN+rVV10", "program": "dft", "known_error": "In our tests on 74 crystals, 83 quadrupole couplings of various elements lay typically 10% from the measured ones, and within 25% four times in five, though small ones can be far off."}, "notes": ["The gradients are for atoms at rest. Vzz is the tensor's principal value of largest size. A coupling is the size of eQVzz/h, for the isotope's tabulated quadrupole moment Q (Stone, IAEA, INDC(NDS)-0833, 2021). A site's number counts its element's sites in the structure's order.", "Spin–orbit coupling is left out, which can move the gradients at and beside I. In our tests it moved some heavy elements' by next to nothing, and Bi's in Bi₂Se₃ by over half.", "The remaining notes are on the crystal's structure and ground state.", "The gap of a halide in r²SCAN+rVV10 is typically 25 to 35% too narrow, by our tests."], "values": {"sites": {"Ga1": {"Vzz_1e21_V_per_m2": -8.39, "asymmetry": 0.13, "isotope": "69Ga", "quadrupole_coupling_size_MHz": 34.7, "highest_NQR_line_MHz": 17.4}, "Ga2": {"Vzz_1e21_V_per_m2": -1.89, "asymmetry": 0.67, "isotope": "69Ga", "quadrupole_coupling_size_MHz": 7.83, "highest_NQR_line_MHz": 4.2}, "I1": {"Vzz_1e21_V_per_m2": 44.1, "asymmetry": 0.31, "Vzz_axis": "towards a neighbouring Ga", "isotope": "127I", "quadrupole_coupling_size_MHz": 734, "highest_NQR_line_MHz": 216}, "I2": {"Vzz_1e21_V_per_m2": 37.8, "asymmetry": 0.31, "Vzz_axis": "towards a neighbouring Ga", "isotope": "127I", "quadrupole_coupling_size_MHz": 629, "highest_NQR_line_MHz": 185}, "I3": {"Vzz_1e21_V_per_m2": 41.6, "asymmetry": 0.53, "Vzz_axis": "towards a neighbouring Ga", "isotope": "127I", "quadrupole_coupling_size_MHz": 692, "highest_NQR_line_MHz": 198}}}, "structure": {"cell": {"a": 7.605, "b": 8.495, "c": 13.577, "beta": 123.12}, "sites": [["Ga", "4e", 0.1254, 0.0987, 0.0593], ["Ga", "4e", 0.2511, 0.6277, 0.2939], ["I", "4e", 0.0604, 0.6629, 0.9146], ["I", "4e", 0.3134, 0.2026, 0.9575], ["I", "4e", 0.4145, 0.5132, 0.7639]], "relaxed_in": "r²SCAN+rVV10", "starting_structure": "a measured one from the Crystallography Open Database"}, "ground_state": {"method": "r²SCAN+rVV10", "program": "dft", "energy_above_hull_meV_per_atom": 9, "magnetic_order": "none"}, "notes_on_the_results": {"notes": ["By Löwdin's projections, I1's p orbital along the axis of Vzz holds 1.50 electrons, and the two across it 1.82 each on average; I2's p orbital along the axis of Vzz holds 1.53 electrons, and the two across it 1.80 each on average; I3's p orbital along the axis of Vzz holds 1.51 electrons, and the two across it 1.81 each on average. These counts move charge from anions to cations, so they compare only between sites with like neighbours, and to about 0.03 electron. In our tests such counts followed large changes of a gradient, but not always those of about 10%."]}, "run_times": {"this_property": ["r²SCAN+rVV10 single point with electric field gradients (20 atoms, 60 k-points): 22 s on 16 vCPUs (AMD EPYC).", "r²SCAN+rVV10 single point (20 atoms, 60 k-points): 38 s on 16 vCPUs (AMD EPYC).", "Together these used 16 vCPU-minutes."]}}